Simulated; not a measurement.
{"formula": "Pd2S3", "space_group": "Cmcm", "property": "spin–orbit splittings at the band edges", "method": {"name": "r²SCAN with spin–orbit coupling", "program": "dft", "known_error": "In our tests on 11 semiconductors with no atom heavier than tellurium, r²SCAN's split-off energies were typically 5% under the measured ones (in Carrier and Wei, arXiv:cond-mat/0403409), while its gaps are usually too narrow, and its spin splittings have had only one test against measurement (Sakano et al., arXiv:1205.3005)."}, "notes": ["The bands, and so the gap, were made self-consistent with spin–orbit coupling, with no atom moved.", "The crystal has an inversion, which with time reversal keeps every level twofold, so no band's spins are split.", "Coordinates of k are in the reciprocal axes of the conventional cell."], "caution": "The crystal's structure or ground state is in some doubt; see the notes after the results.", "values": {"r²SCAN_gap_without_the_coupling_eV": 0.37, "r²SCAN_gap_with_the_coupling_eV": 0.34, "valence_top_at": "zone-boundary point k = (0, 1, 0)", "conduction_bottom_at": "near k = (0.61, 0, 0.5)", "valence_spin_splitting_meV": 0, "valence_spin_splitting_coefficient_α_eV_Å": 0, "conduction_spin_splitting_meV": 0, "conduction_spin_splitting_coefficient_α_eV_Å": 0}, "structure": {"cell": {"a": 5.87, "b": 11.967, "c": 5.685}, "sites": [["Pd", "8d", 0.25, 0.25, 0], ["S", "4c", 0, 0.1435, 0.25], ["S", "8g", 0.1769, 0.4004, 0.25]], "relaxed_in": "r²SCAN+rVV10", "starting_structure": "a calculated one from the Open Quantum Materials Database"}, "ground_state": {"method": "r²SCAN+rVV10", "program": "dft", "energy_above_hull_meV_per_atom": 74, "magnetic_order": "none"}, "notes_on_the_results": {"notes": ["Without the coupling, neither edge is a threefold level that lies clear of the other bands, so no split-off energy is given.", "The remaining notes are on the crystal's structure and ground state.", "In r²SCAN+rVV10, a gap as narrow as this crystal's is often half the real one, or less."]}, "run_times": {"this_property": ["r²SCAN single point, 2 runs (10 atoms): 8 s (48 k-points) and 13 s (200 k-points) on 4 vCPUs (AMD EPYC).", "r²SCAN single point with band energies (10 atoms, 128 k-points, bands at 128 k-points): 9 s on 16 vCPUs (AMD EPYC).", "r²SCAN single point with band energies, 2 runs (10 atoms, 128 k-points): 9 s (bands at 10 k-points) and 9 s (bands at 17 k-points) on 4 vCPUs (AMD EPYC).", "r²SCAN+SOC single point with band energies (10 atoms, 96 k-points, with a search for the band edges over many further k-points): 12 s on 16 vCPUs (AMD EPYC).", "Together these used 8.2 vCPU-minutes."]}}